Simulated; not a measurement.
{"formula": "ZrRuZn4", "space_group": "F-43m", "property": "relaxed structure and formation energy", "method": {"name": "r²SCAN", "program": "dft", "known_error": "On alloys and other crystals with few anions or none in our tests, it missed measured formation enthalpies by 0.05 eV per atom and volumes by 1.5% on average. Its competing phases and elements may have used one too. Put on one zero, their energies agreed within 0.13 meV per atom in nine of ten, but about one magnetic run in fifty ended in another state."}, "notes": ["A learned potential took the relaxation's first steps, and DFT finished it. No distortion of lower symmetry was looked for, except any that an order of spins or orbitals brings, so the crystal may be unstable against one.", "The hull is built from a list of measured and predicted phases of these elements, in the same method. Most of those were relaxed by a learned potential and then loosely by DFT, which in a few left the potential's cell as it was.", "In our tests the cohesive energies of 22 transition metals missed by 0.4 eV per atom on average, and a compound carries its elements' errors in proportion.", "The formation energy is relative to ω-Zr (lower in r²SCAN than its usual form), hcp Ru and hcp Zn.", "Our list of phases has no other structure of this formula, so none was compared.", "In an intermetallic compound, boride, carbide or silicide of a transition metal, the gap in r²SCAN can be too wide as well as too narrow."], "caution": "Some of these results are doubtful; see the notes after them.", "values": {"formation_energy_eV_per_atom": -0.392, "energy_above_hull_meV_per_atom": 0, "cohesive_energy_eV_per_atom": 3.37, "band_gap_eV": 0.28, "gap_is_direct": false, "least_direct_gap_eV": 0.42, "density_g_per_cm3": 8.72, "volume_Å3_per_atom": 14.4, "magnetic_order": "none", "dimensions_of_bonding": 3, "is_polar": false, "nearest_neighbours_Å": {"Zn–Zn": 2.47, "Ru–Zn": 2.91, "Zr–Zn": 2.91}, "neighbours": {"Zr": "12 Zn at 2.91 Å and 4 Ru at 3.04 Å", "Ru": "12 Zn at 2.91 Å and 4 Zr at 3.04 Å", "Zn": "6 Zn (3 at 2.47 and 3 at 2.49 Å), 3 Ru at 2.91 Å and 3 Zr at 2.91 Å [icosahedron]"}, "lowest_mixture_of_other_formulas": [{"formula": "ZrRu2Zn20", "space_group": "Fd-3m", "share_of_atoms": 0.667, "formation_energy_eV_per_atom": -0.202, "structure_is_by_analogy": true}, {"formula": "ZrRu", "space_group": "Pm-3m", "share_of_atoms": 0.217, "formation_energy_eV_per_atom": -0.72, "structure_is_from": "the Materials Project"}, {"formula": "ZrZn3", "space_group": "P6_3/mmc", "share_of_atoms": 0.116, "formation_energy_eV_per_atom": -0.322, "structure_is_from": "the Materials Project"}], "energy_above_that_mixture_meV_per_atom": -63}, "structure": {"cell": {"a": 7.018}, "sites": [["Zr", "4a", 0, 0, 0], ["Ru", "4c", 0.25, 0.25, 0.25], ["Zn", "16e", 0.6243, 0.6243, 0.6243]], "relaxed_in": "r²SCAN", "before_relaxation": {"source": "a calculated one from the Alexandria database", "space_group": "F-43m", "cell": {"a": 7.094}, "sites": [["Zr", "4a", 0, 0, 0], ["Ru", "4c", 0.25, 0.25, 0.25], ["Zn", "16e", 0.6244, 0.6244, 0.6244]]}}, "notes_on_the_results": {"notes": ["With a gap as narrow as this crystal's, r²SCAN can put the wrong valley lowest, as it does in Ge.", "The relaxed crystal is itself among the listed phases, one from Alexandria.", "No moments survive from a start with parallel spins.", "The band gap is indirect, from W to X. The least direct gap lies at W."]}, "run_times": {"relaxation_and_ground_state": ["The learned potential PET-MAD, first guess at the structure, which DFT may not use (6 atoms): 10 s on 4 vCPUs (Intel Xeon).", "r²SCAN single point, 3 runs (6 atoms): from 4 s (5×5×5 k-mesh, spin-polarised) to 10 s (8×8×8 k-mesh) on 4 vCPUs (AMD EPYC), summing to 23 s.", "r²SCAN relaxation (6 atoms, 6×6×6 k-mesh, 4 steps): 11 s on 4 vCPUs (AMD EPYC).", "r²SCAN single point with band energies, 2 runs (6 atoms, 7×7×7 k-mesh): 8 s (bands at 24 k-points) and 10 s (bands at 69 k-points) on 4 vCPUs (AMD EPYC).", "Together these used 4.1 vCPU-minutes."]}}